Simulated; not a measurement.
{"formula": "CaAl2O4", "space_group": "Pnma", "property": "barrier to an ion's migration", "of": {"ion": "O", "charge": -2, "mechanism": "vacancy", "path": "the easiest"}, "method": {"name": "HSE06 in a supercell, on paths from nudged elastic bands in the learned potential PET-MAD", "program": "The DFT code, with UPET 0.3.1 and ASE 3.30 for the paths", "known_error": "In our tests on 21 barriers of charged defects in insulators, nearly all of them vacancies, HSE06 missed the measured one by 0.16 eV on average and was too low in 17, where r²SCAN missed by 0.13 eV."}, "notes": ["The barrier is the least energy, above the lowest form of one isolated vacancy, at which the hops that were found join into an endless path. The energy to make the vacancy, its binding to other defects, and zero-point motion are left out.", "The supercell has 84 atoms and repeats every 8.6 Å, with the crystal's lattice held. The vacancy is made by removing O²⁻, against a uniform background charge, so no polaron goes with it. The lattice is r²SCAN's, and HSE06's own could give another barrier. The potential has no notion of charge, so its own energies may be those of another charge.", "The potential's own figures come from structures that the learned potential PET-MAD relaxed and DFT didn't. The potential was trained on r²SCAN, and has no notion of charge.", "HSE06 samples the supercell's whole zone with one special k-point.", "Within one search, any second potential only recalculates the energies, with no atom moved, and its figures aren't given here.", "An element's sites are numbered in the order in which the structure lists them.", "The search follows a limited number of forms and hops, and can miss a lower path.", "Fixed settings of the search for hops, unless a run says otherwise: BFGS relaxes the defect's forms to 0.015 eV/Å or for 150 steps, whichever comes first. Each hop is first relaxed halfway along, in up to 5 of the roomiest ways past the atoms in between. Only hops that may bear on a barrier, and a few more, get a band, by one of those ways. Another way gets one only if its middle lies below that band's top, so a lower way can be missed. A band starts with 5 to 9 images between its ends, and has springs of 1 eV/Å² and the improved tangent. FIRE moves it to 0.3 eV/Å or for 25 steps, and then, with its top image climbing and looser limits for the others, to 0.04 eV/Å or for 80 steps. A band that passes a resting place is split there. A top image that hasn't settled is then moved on its own, by BFGS. A hop is given up if its ends relax to other places, if over 0.12 eV/Å is left on its top image, or if an atom jumps over 2.2 Å between images. In a larger cell BFGS relaxes each form and saddle to 0.01 eV/Å or for 110 steps, with a saddle kept from moving along its unstable mode, or along its band if none is found. It counts as lost there if its fastest atom's distance to one of its 4 nearest neighbours changes by over 0.3 Å. Any band still running 120 minutes into the search is stopped, and so is any relaxation at 180 minutes.", "Fixed settings of the denser bands in PET-MAD: up to 12 hops that still have no saddle, and may decide the easiest path or the barrier that was asked for, get such bands from two starts, and keep the lower. Those have 7 to 35 images between their ends, whatever number the run has set, and springs of 5 eV/Å². FIRE moves them whole for up to 250 steps, and only then do their top images climb, by BFGS. They are given up 220 minutes into the search, and in this potential the search's other two limits on time are 180 minutes longer than usual.", "Fixed settings of DFT's correction of a hop: it takes up to 10 quasi-Newton steps, which start from the potential's force constants and move no atom over 0.2 Å. They end once the next is predicted to change the energy by under 0.02 eV, or 0.06 after the last that is allowed, and that change is added. A saddle whose first forces reach 0.15 eV/Å (rms) is also tested by a step off it, if any step is left. HSE06 takes its own such steps after the semilocal functional's, from that one's geometry and force constants wherever it has settled the cell.", "The remaining notes are on the crystal's structure and ground state.", "The measured crystal that matches it was made under high pressure, and may be only metastable at normal pressure.", "A real form can lie above another if it is made at high pressure or temperature. DFT can also misrank two forms, as r²SCAN puts rutile above anatase, and hcp Co above bcc.", "The gap in r²SCAN is typically 20 to 30% too narrow, by our tests."], "caution": "Some of these results are doubtful; see the notes after them.", "values": {"barrier_eV": 0.88, "path_crosses_the_crystal": "along b", "hops_calculated_in_DFT": [{"between": "O1 and O1", "length_Å": 2.48, "saddle_above_the_lowest_form_eV": 0.88}, {"between": "O1 and O4", "length_Å": 2.66, "saddle_above_the_lowest_form_eV": 1.29}], "energy_above_the_lowest_form_eV": {"O1": 0.0, "O3": 0.08, "O4": 0.49, "O2": 1.31}, "neighbours_of_the_moving_ion": {"at_the_limiting_saddle": "2 Al at 1.72 Å and 4 O at 2.42 to 2.58 Å", "nearest_other_atom_there": "Al at 2.60 Å", "nearest_Al_there_had_they_not_moved": "1.46 Å", "nearest_Al_when_it_is_on_its_lattice_site": "3 at 1.89 to 1.94 Å"}, "by_the_learned_potential_alone": {"barrier_without_size_correction_eV": null, "energies_along_the_limiting_hop_without_size_correction_eV": [0.0, 0.68, 1.35, 1.79, 1.26, 0.66, 0.07], "limiting_hop_bows_by_Å": 0.0}}, "structure": {"cell": {"a": 8.907, "b": 2.867, "c": 10.314}, "sites": [["Ca", "4c", 0.2421, 0.25, 0.1559], ["Al", "4c", 0.0617, 0.25, 0.3891], ["Al", "4c", 0.0814, 0.25, 0.8973], ["O", "4c", 0.0774, 0.25, 0.5719], ["O", "4c", 0.2968, 0.25, 0.8466], ["O", "4c", 0.3857, 0.25, 0.5196], ["O", "4c", 0.4738, 0.25, 0.2845]], "relaxed_in": "r²SCAN", "starting_structure": "a measured one from the Crystallography Open Database"}, "ground_state": {"method": "r²SCAN", "program": "dft", "energy_above_hull_meV_per_atom": 32, "magnetic_order": "none"}, "notes_on_the_results": {"notes": ["As the potential relaxes it in this supercell, without DFT, the vacancy is lowest at O1. It is 0.07 eV higher at O3, 0.23 eV higher at O4 and 0.36 eV higher at O2.", "The barrier isn't corrected for the strain between the defect and its periodic copies, which is often worth 0.1 eV. The potential's correction, from a cell of 168 atoms (12.4 Å), wasn't applied, since the potential misses HSE06's energy for a form or saddle here by over 0.2 eV. With the larger cell's energies, the potential's own barrier would go from 1.79 to 1.00 eV. No elastic band was run there, and its forms and saddles were only relaxed again, so one of them may have turned into another. By a sum over point charges, the charge's interaction with its copies makes the barrier too high by about 0.4 eV divided by the static permittivity, which wasn't calculated.", "For comparison, r²SCAN by the DFT code puts the limiting saddle 0.92 eV above the same form of the vacancy, in the same supercell, where HSE06 has 0.88.", "On the vacancy and the saddle as r²SCAN had relaxed them, HSE06 found forces of 0.09 and 0.04 eV/Å (rms), for which the change from relaxing, under 0.02 eV, was only estimated.", "Of 22 candidate hops, the potential has a finished band for 9. The search dropped 5 of the 22 beforehand, for lying over about 8 eV halfway or for sliding to another resting place. With no correction for the cell's size, it has the limiting hop's top at 1.79 eV. The lowest hops that this calculation left to the potential are one from O1 to O3, of 2.80 Å in the ac plane, with its top at 2.15 eV; one from O3 to O4, of 2.55 Å in the ac plane, at 2.43 eV; one from O3 to O3, of 2.52 Å, at 2.57 eV. Those with no finished band include one from O4 to O2, of 2.84 Å, whose roughly relaxed middle lies at 3.59 eV.", "HSE06's barrier was sought only for the easiest path. In the semilocal functional, the easiest path takes 0.92 eV, and joining hops into one network in all three directions takes 1.43 eV, by a calculation that rests partly on structures which only the potential relaxed.", "The potential's own barrier has no value, since the top of a hop that may decide the barrier changes from 1.79 to 1.00 eV between supercells of 84 and 168 atoms. Taken as they stand, its energies give 1.79 eV in this supercell.", "The remaining notes are on the crystal's structure and ground state.", "The crystal lies 32 meV per atom above another structure of this formula, one from the Materials Project in space group P2_1/m."]}, "run_times": {"this_property": ["HSE06 single point, 7 runs: from 13 s (28 atoms, 12 k-points) to 33 s (83 atoms, 1 k-point, charged cell) on 16 vCPUs (AMD EPYC), summing to 3.1 min.", "r²SCAN single point, 33 runs: from 8 s (28 atoms, 12 k-points) to 23 s (83 atoms, 1 k-point, charged cell) on 4 vCPUs, summing to 9.2 min.", "The learned potential PET-MAD, relaxations and nudged elastic bands for a vacancy's hops, then single points of the smaller cell in PET-OMat (83 atoms, at least 9 paths, minima and saddles relaxed again with 167 atoms): 5.5 min on 16 vCPUs (AMD EPYC).", "The learned potential PET-MAD, finite-difference Hessian to precondition DFT's steps, 6 runs (83 atoms): 73 s to 2.4 min each on 4 vCPUs (AMD EPYC), summing to 13 min.", "Together these used 3.8 vCPU-hours."]}}